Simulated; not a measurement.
{"formula": "Cs2SrPa2S7", "space_group": "I4/mmm", "property": "spin–orbit splittings at the band edges", "method": {"name": "r²SCAN with spin–orbit coupling", "program": "dft", "known_error": "In our tests on 11 semiconductors with no atom heavier than tellurium, r²SCAN's split-off energies were typically 5% under the measured ones (in Carrier and Wei, arXiv:cond-mat/0403409), while its gaps are usually too narrow, and its spin splittings have had only one test against measurement (Sakano et al., arXiv:1205.3005)."}, "notes": ["The bands, and so the gap, were made self-consistent with spin–orbit coupling, with no atom moved.", "The crystal has an inversion, which with time reversal keeps every level twofold, so no band's spins are split.", "Coordinates of k are in the reciprocal axes of the conventional cell.", "The remaining notes are on the crystal's structure and ground state.", "Few compounds of Pa have been made, so a missing competing phase is likelier than usual.", "The gap in r²SCAN+rVV10 is typically 20 to 30% too narrow, by our tests.", "With spin–orbit coupling a gap in r²SCAN+rVV10 is usually too narrow, so it needn't be nearer the real one than the gap without."], "caution": "Some of these results are doubtful; see the notes after them.", "values": {"r²SCAN_gap_without_the_coupling_eV": 1.62, "r²SCAN_gap_with_the_coupling_eV": 1.41, "valence_top_at": "zone-boundary point k = (0.5, 0.5, 0)", "conduction_bottom_at": "zone-boundary point k = (0.5, 0.5, 0)", "valence_spin_splitting_meV": 0, "valence_spin_splitting_coefficient_α_eV_Å": 0, "conduction_spin_splitting_meV": 0, "conduction_spin_splitting_coefficient_α_eV_Å": 0}, "structure": {"cell": {"a": 5.247, "c": 27.353}, "sites": [["Cs", "4e", 0, 0, 0.1853], ["Sr", "2a", 0, 0, 0], ["Pa", "4e", 0, 0, 0.4049], ["S", "2b", 0, 0, 0.5], ["S", "4e", 0, 0, 0.314], ["S", "8g", 0, 0.5, 0.082]], "relaxed_in": "r²SCAN+rVV10", "starting_structure": "a calculated one from the Alexandria database"}, "ground_state": {"method": "r²SCAN+rVV10", "program": "dft", "energy_above_hull_meV_per_atom": 84, "magnetic_order": "none"}, "notes_on_the_results": {"notes": ["Without the coupling, the conduction edge at Γ has three levels within 73 meV. With it, the second pair of levels there lies 85 meV higher than the first, and the third 257 meV higher. The closest fit to one threefold level has a split-off energy of 206 meV, with the reverse of the coupling's sign in p orbitals. That doesn't count as a value, since they may be unrelated f levels of Pa.", "Without the coupling, the valence edge isn't a threefold level that lies clear of the other bands, so it gets no split-off energy."]}, "run_times": {"this_property": ["r²SCAN single point, 2 runs (12 atoms): 9 s (25 k-points) and 15 s (100 k-points) on 4 vCPUs (Intel Xeon).", "r²SCAN single point with band energies, 2 runs (12 atoms, 25 k-points): 11 s (bands at 10 k-points) and 21 s (bands at 29 k-points) on 4 vCPUs (Intel Xeon).", "r²SCAN+SOC single point with band energies (12 atoms, 25 k-points, with a search for the band edges over many further k-points): 13 s on 16 vCPUs (Intel Xeon).", "Together these used 7.2 vCPU-minutes."]}}